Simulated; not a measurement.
{"film": "amorphous HfAl₂O₅", "guest": "Ni", "method": "Plane-wave PAW DFT in our DFT code, at Γ, in fixed periodic cells with one added atom of the guest. Many starts were proposed by a learned potential, and r²SCAN found every structure here, with a cutoff of 330 eV, coarse grids and a held total spin. Energies are single points at those structures, with a free spin and the program's search for lower electronic states, in r²SCAN, r²SCAN+rVV10 and PBEsol at 570 eV, and in HSE06 and DD-PBE0 at 510 eV. (The cutoffs are smooth, and the program's warnings quote their upper ends, 10% higher.) Another method may prefer another site, spin or path than r²SCAN's. DD-PBE0 is PBE0 with 1/ε∞ of exact exchange, here 0.3. A full shell with a wide gap was tested for a magnetic state only in r²SCAN. There is no spin–orbit coupling, and no thermal or zero-point term. A cell's highest filled and lowest empty Kohn–Sham levels are given where they lie at the guest, shifted for its images, which can put them outside the gap.", "cells": "The film is modelled by 6 periodic cells, with no surface, which were chosen from 8 for a low energy and a wide gap. First the learned potential PET-MAD-S 1.6 quenched them from the melt at a median rate of about 70 K/ps, with springs to keep hot anions from pairing. r²SCAN, in an earlier build of our DFT code, then aged each by keeping whichever of over 100 local disturbances lowered it, and r²SCAN+rVV10 relaxed it to zero stress. This record uses 2 of them.", "check_against_measurements": "We found no measured energy of solution or charge level to check these against. Ten ions' bonds in silica, two silicate glasses and As₂Se₃ were a mean of 3.7% from those in X-ray absorption, and mostly too long, which missed our mark of 3%. The measured ions have compensating charges nearby, which these lack, and six are in a glass of another composition.", "known_errors": "Cells scatter by a median 0.14 eV, and in 10 trials another seed's first search moved the stablest energy by a mean of 0.15 eV (each about 6% of a typical one), and at worst by 0.65 eV. In cells four times as large, 9 energies at charge +1 moved by a mean of 0.02 eV (about 1%), 16 at +2 by 0.10 eV (2%), and 10 at higher charges by 0.25 eV (5%), and at worst by 0.53 eV. About a tenth of charged sites have a potential that is centred away from the guest, and can be further off. VASP's r²SCAN, at the same structures, differed from 21 energies of solution by a mean of 0.04 eV (1.5%). A search twice as hard found a site over 0.1 eV lower for 16 of 81 charges, and ended that much higher for 3. Real films have rarer and deeper sites, and other defects, than a few small cells do, and their density may differ.", "film_alone": {"atoms_in_a_cell": {"Al": 28, "Hf": 14, "O": 70}, "density_g_per_cm3": 5.83, "r²SCAN_permittivity_at_Γ_as_a_median_of_three_cells": {"static": 13.56, "optical": 3.38}, "gap_at_Γ_eV": {"r²SCAN": 4.77, "r²SCAN+rVV10": 4.72, "PBEsol": 4.12, "HSE06": 5.89, "DD-PBE0": 7.15}}, "definitions": "An energy of solution is that of moving one atom from its own crystal (ferromagnetic fcc Ni, relaxed in each semilocal method on a dense mesh), or from the vacuum, to the lowest site found in a cell. Any electrons go to or from the middle of that method's gap. A real contact sets another Fermi level, and each eV higher adds the charge × 1 eV, so a negative energy needn't mean that the metal dissolves. A charge is the whole cell's, and needn't be the guest's oxidation state. Its images are corrected by Kumagai and Oba's scheme. Charges from −1 to +3 were tried. A learned potential relaxed over 100 starts in a cell, in its voids and its bonds, and at each charge r²SCAN relaxed the lowest few and some others. In cell 1 r²SCAN also started from low sites found there for Sn, Ga, Mo and Co. In cell 2 r²SCAN also started from low sites found there for Ta, Ti and Ir. The guest replaces no atom, so a slow reaction with the film could end lower. A charge has values only if r²SCAN leaves no loose electron, hole or spin in the film in at least half of the cells, though the film's own bonds may take up or give a pair of electrons. A level under 0 or over the gap lies in a band. Two of the film's atoms count as bonded up to 0.33 Å over their covalent radii's sum, unless both are Si, Ge, B or P and they share two or more N, O or C neighbours. A bond is listed as broken or made only if their distance also changes by over 0.5 Å, and a metal's contacts with metals, Si or Ge aren't listed.", "stablest_charge_at_mid-gap": {"r²SCAN": "+1", "r²SCAN+rVV10": "+1", "PBEsol": "+1", "HSE06": "+2", "DD-PBE0": "+2"}, "its_mean_energy_of_solution_eV": {"from_its_crystal": {"r²SCAN": 0.65, "r²SCAN+rVV10": 0.53, "PBEsol": 1.12}, "from_the_free_atom": {"r²SCAN": -3.94, "r²SCAN+rVV10": -4.32, "PBEsol": -4.34, "HSE06": -3.83, "DD-PBE0": -4.11}}, "references'_moments_μB": {"the_free_atom": 2.0, "an_atom_of_its_crystal": {"r²SCAN": 0.7, "r²SCAN+rVV10": 0.7, "PBEsol": 0.6}}, "mean_charge_levels_over_the_valence_edge_eV": {"r²SCAN": {"+3/+2": 0.79, "+2/+1": 2.31, "+1/0": 3.03, "0/−1": 3.95}, "r²SCAN+rVV10": {"+3/+2": 0.8, "+2/+1": 2.28, "+1/0": 3.03, "0/−1": 3.93}, "PBEsol": {"+3/+2": 1.04, "+2/+1": 1.35, "+1/0": 2.15, "0/−1": 3.63}, "HSE06": {"+3/+2": 1.07, "+2/+1": 3.35, "+1/0": 4.1, "0/−1": 4.65}, "DD-PBE0": {"+3/+2": 1.57, "+2/+1": 4.25, "+1/0": 4.94, "0/−1": 5.33}}, "methods_agree_on": {"the_stablest_charge": false, "the_sign_from_its_crystal": true, "the_sign_from_the_free_atom": true}, "by_charge": {"−1": {"mean_from_its_crystal_eV": {"r²SCAN": 2.85, "r²SCAN+rVV10": 2.76, "PBEsol": 2.76}, "mean_from_the_free_atom_eV": {"r²SCAN": -1.74, "r²SCAN+rVV10": -2.09, "PBEsol": -2.69, "HSE06": -0.56, "DD-PBE0": -0.3}, "r²SCAN_lowest_sites": {"cell 1": {"from_its_crystal_eV": 3.4, "charge_correction_in_that_eV": 0.09, "film's_bonds_changed": {"broken": {"Al–O": 6, "Hf–O": 3}, "made": {"Al–O": 4, "Hf–O": 2}}, "neighbours_Å": "O 1.92, O 2.04, Al 2.50, Al 2.50", "guest's_Bader_charge_e": -0.3, "cell's_moment_μB": 1.0, "guest's_Hirshfeld_moment_μB": 0.71, "highest_filled_level": {"over_the_film's_valence_edge_eV": 3.27, "share_on_the_guest": 0.34}, "lowest_empty_level": {"over_the_film's_valence_edge_eV": 4.74, "share_on_the_guest": 0.48}, "atoms_within_3.6_Å_of_the_guest_xyz": "O 1.74 -0.21 -0.80; O -1.88 0.71 0.32; Al -1.90 -0.78 1.43; Al -0.47 -2.45 0.20; Hf 2.24 -1.12 0.84; O -0.87 -0.10 2.82; O 0.10 2.96 0.57; O -2.28 -1.99 -0.17; Al -1.63 2.61 0.34; O -0.33 -2.54 -1.79; O 1.35 -2.89 0.32; Al 2.37 0.81 -2.10; O -1.07 -2.44 1.98; Al 0.21 -1.60 3.02; Al -3.16 0.94 -0.99; Al -2.07 -1.83 -2.06; O 1.99 2.47 -1.39; O -2.07 2.43 -1.39; O -2.64 -0.19 -2.29; Al 1.82 3.05 0.25; O 0.97 1.23 -3.20; O 1.88 -0.81 2.93"}, "cell 2": {"from_its_crystal_eV": 2.3, "charge_correction_in_that_eV": 0.09, "film's_bonds_changed": {"broken": {"Al–O": 9, "Hf–O": 10}, "made": {"Al–O": 12, "Hf–O": 8}}, "neighbours_Å": "O 1.94, O 2.04, O 2.19, Hf 2.62, Hf 2.65", "guest's_Bader_charge_e": -0.13, "cell's_moment_μB": 1.0, "guest's_Hirshfeld_moment_μB": 0.71, "highest_filled_level": {"over_the_film's_valence_edge_eV": 3.33, "share_on_the_guest": 0.36}, "lowest_empty_level": {"over_the_film's_valence_edge_eV": 4.7, "share_on_the_guest": 0.52}, "atoms_within_3.6_Å_of_the_guest_xyz": "O 0.13 -1.88 0.47; O 0.77 1.51 -1.13; O 1.19 1.20 1.39; Hf -2.54 0.45 0.48; Hf 0.99 -0.23 -2.45; Al -0.75 2.49 -0.74; Hf -1.38 -2.29 -0.92; O -1.59 2.36 0.81; O 0.14 -2.04 -2.31; O -2.85 -1.55 0.39; O -2.20 -0.17 2.41; Hf 1.93 2.73 0.32; O 2.45 -1.57 -1.68; Hf 1.29 -2.53 1.97; O 2.63 -1.10 2.02; Al 1.05 1.46 3.11; O -0.68 0.64 -3.47"}}}, "0": {"mean_from_its_crystal_eV": {"r²SCAN": 1.29, "r²SCAN+rVV10": 1.19, "PBEsol": 1.2}, "mean_from_the_free_atom_eV": {"r²SCAN": -3.3, "r²SCAN+rVV10": -3.66, "PBEsol": -4.26, "HSE06": -2.27, "DD-PBE0": -2.05}, "r²SCAN_lowest_sites": {"cell 1": {"from_its_crystal_eV": 1.8, "film's_bonds_changed": {"broken": {"Al–O": 7, "Hf–O": 3}, "made": {"Al–O": 3, "Hf–O": 3}}, "neighbours_Å": "O 1.81, O 1.92, Al 2.57", "guest's_Bader_charge_e": 0.03, "cell's_moment_μB": 0, "highest_filled_level": {"over_the_film's_valence_edge_eV": 2.48, "share_on_the_guest": 0.88}, "atoms_within_3.6_Å_of_the_guest_xyz": "O 1.70 -0.34 -0.53; O -1.76 0.60 0.48; Al -1.74 -0.68 1.74; Al -0.51 -2.51 0.30; Hf 2.42 -1.21 1.09; O 0.13 2.89 0.82; Al -1.58 2.54 0.57; Al 2.37 0.68 -1.84; O -0.34 -2.62 -1.59; O -0.68 -0.12 3.08; O -2.36 -2.12 -0.02; O -0.91 -2.27 2.03; O 1.33 -2.89 0.57; O 2.00 2.34 -1.14; O 0.99 1.11 -2.96; Al -3.11 0.86 -0.81; O -2.05 2.36 -1.16; O -2.62 -0.26 -2.11; Al -2.11 -1.93 -1.89; Al 1.84 2.95 0.50"}, "cell 2": {"from_its_crystal_eV": 0.77, "film's_bonds_changed": {"broken": {"Al–O": 10, "Hf–O": 10}, "made": {"Al–O": 12, "Hf–O": 8}}, "neighbours_Å": "O 1.83, O 1.88, O 2.17, Hf 2.63, Hf 2.71", "guest's_Bader_charge_e": 0.18, "cell's_moment_μB": 0, "highest_filled_level": {"over_the_film's_valence_edge_eV": 1.97, "share_on_the_guest": 0.75}, "lowest_empty_level": {"over_the_film's_valence_edge_eV": 4.36, "share_on_the_guest": 0.33}, "atoms_within_3.6_Å_of_the_guest_xyz": "O -0.12 -1.74 0.55; O 0.35 1.54 -1.01; O 1.18 1.17 1.40; Hf 0.89 -0.23 -2.46; Hf -2.63 0.46 0.50; Hf -1.48 -2.35 -0.94; O -1.65 2.33 0.81; O 0.03 -2.01 -2.34; Al -1.03 2.83 -0.75; Hf 1.75 2.71 0.29; O -2.91 -1.53 0.36; O -2.28 -0.19 2.41; O 2.35 -1.61 -1.71; Hf 1.16 -2.52 1.97; O 2.53 -1.13 2.01; Al 0.97 1.43 3.11; O -0.82 0.56 -3.43"}}}, "+1": {"mean_from_its_crystal_eV": {"r²SCAN": 0.65, "r²SCAN+rVV10": 0.53, "PBEsol": 1.12}, "mean_from_the_free_atom_eV": {"r²SCAN": -3.94, "r²SCAN+rVV10": -4.32, "PBEsol": -4.34, "HSE06": -3.42, "DD-PBE0": -3.42}, "r²SCAN_lowest_sites": {"cell 1": {"from_its_crystal_eV": 0.81, "charge_correction_in_that_eV": 0.06, "film's_bonds_changed": {"broken": {"Al–O": 10, "Hf–O": 6}, "made": {"Al–O": 3, "Hf–O": 6}}, "neighbours_Å": "O 1.92, O 2.01, O 2.02, O 2.19", "guest's_Bader_charge_e": 0.69, "cell's_moment_μB": 1.0, "guest's_Hirshfeld_moment_μB": 1.01, "highest_filled_level": {"over_the_film's_valence_edge_eV": 2.11, "share_on_the_guest": 0.71}, "lowest_empty_level": {"over_the_film's_valence_edge_eV": 3.94, "share_on_the_guest": 0.78}, "atoms_within_3.6_Å_of_the_guest_xyz": "O 0.04 0.98 1.65; O -0.27 -1.59 -1.20; O -0.16 0.81 -1.85; O 2.01 -0.82 -0.29; Hf -2.04 1.13 1.57; Al 1.33 -2.40 -0.87; Al -1.99 -1.85 -0.96; Al 0.29 -0.35 2.85; Al -1.90 1.34 -1.83; Al 0.63 2.51 -1.46; Al 0.25 -0.80 -2.93; O 0.38 -2.08 2.31; O 2.29 1.88 -1.08; O -2.43 2.02 -0.29; O 0.19 3.20 0.15; O -2.72 -0.36 -1.66; O -1.71 -0.64 2.66; O -2.05 -2.48 0.64; O 2.14 -0.52 2.73; Hf 3.46 0.34 -0.56"}, "cell 2": {"from_its_crystal_eV": 0.48, "charge_correction_in_that_eV": 0.07, "film's_bonds_changed": {"broken": {"Al–O": 10, "Hf–O": 8}, "made": {"Al–O": 13, "Hf–O": 5}}, "neighbours_Å": "O 1.87, O 1.99, O 2.08, O 2.31, Hf 2.85", "guest's_Bader_charge_e": 0.73, "cell's_moment_μB": 1.0, "guest's_Hirshfeld_moment_μB": 1.02, "highest_filled_level": {"over_the_film's_valence_edge_eV": 1.32, "share_on_the_guest": 0.84}, "lowest_empty_level": {"over_the_film's_valence_edge_eV": 3.57, "share_on_the_guest": 0.48}, "atoms_within_3.6_Å_of_the_guest_xyz": "O 0.29 -1.69 0.75; O -0.25 1.90 -0.51; O -1.05 0.79 1.61; O 0.24 -1.31 -1.88; Hf 2.58 0.30 1.18; O 1.26 -0.22 2.63; Hf -2.24 1.90 0.38; Hf 1.65 -2.45 -0.58; Al 1.24 2.86 -0.33; O -3.17 -0.09 0.20; O 1.87 2.34 1.19; Al -0.63 2.57 -2.18; Hf -0.58 0.34 3.53"}}}, "+2": {"mean_from_its_crystal_eV": {"r²SCAN": 0.72, "r²SCAN+rVV10": 0.61, "PBEsol": 1.83}, "mean_from_the_free_atom_eV": {"r²SCAN": -3.87, "r²SCAN+rVV10": -4.24, "PBEsol": -3.63, "HSE06": -3.83, "DD-PBE0": -4.11}, "r²SCAN_lowest_sites": {"cell 1": {"from_its_crystal_eV": 1.01, "charge_correction_in_that_eV": 0.43, "film's_bonds_changed": {"broken": {"Al–O": 11, "Hf–O": 4}, "made": {"Al–O": 5, "Hf–O": 5}}, "neighbours_Å": "O 1.92, O 1.98, O 2.00, O 2.03, O 2.13", "guest's_Bader_charge_e": 1.26, "cell's_moment_μB": 2.0, "guest's_Hirshfeld_moment_μB": 1.64, "highest_filled_level": {"over_the_film's_valence_edge_eV": -0.04, "share_on_the_guest": 0.37}, "lowest_empty_level": {"over_the_film's_valence_edge_eV": 2.56, "share_on_the_guest": 0.79}, "atoms_within_3.6_Å_of_the_guest_xyz": "O -0.98 -1.44 -0.80; O 1.71 -0.96 -0.26; O -0.44 -0.28 1.93; O 1.07 1.41 -1.00; O -1.34 1.62 0.35; Al 0.19 2.57 0.05; Hf 0.72 -2.54 -0.98; Al -2.10 0.59 1.79; O 0.96 2.11 1.67; Al 0.86 0.72 2.70; Hf 3.04 0.63 -0.78; O -3.29 -0.39 0.74; O 0.23 -3.35 0.93; Hf -2.80 -2.15 -0.50; Al -2.28 2.67 -0.80"}, "cell 2": {"from_its_crystal_eV": 0.43, "charge_correction_in_that_eV": 0.41, "film's_bonds_changed": {"broken": {"Al–O": 14, "Hf–O": 15}, "made": {"Al–O": 13, "Hf–O": 14}}, "neighbours_Å": "O 1.99, O 2.03, O 2.06, O 2.11, O 2.18", "guest's_Bader_charge_e": 1.3, "cell's_moment_μB": 2.0, "guest's_Hirshfeld_moment_μB": 1.69, "highest_filled_level": {"over_the_film's_valence_edge_eV": 0.01, "share_on_the_guest": 0.71}, "lowest_empty_level": {"over_the_film's_valence_edge_eV": 2.74, "share_on_the_guest": 0.82}, "atoms_within_3.6_Å_of_the_guest_xyz": "O 0.88 -1.73 0.43; O -0.76 0.45 1.83; O -1.87 -0.46 -0.74; O 1.25 0.84 -1.48; O 1.77 0.58 1.13; Al 0.64 1.55 2.15; Al 2.65 0.89 -0.41; Al -0.48 -2.82 1.02; O 0.15 -1.72 -2.57; Al 0.98 -2.66 -1.32; O 0.94 2.90 0.86; O -1.38 1.87 -2.20; Al -2.71 0.94 -1.56; Hf 2.62 -1.06 2.02; O -0.52 -3.40 -0.68; Al -3.12 -1.61 -0.10; O -0.71 -2.11 2.71"}}}, "+3": {"mean_from_its_crystal_eV": {"r²SCAN": 2.32, "r²SCAN+rVV10": 2.17, "PBEsol": 2.85}, "mean_from_the_free_atom_eV": {"r²SCAN": -2.27, "r²SCAN+rVV10": -2.67, "PBEsol": -2.61, "HSE06": -1.96, "DD-PBE0": -2.1}, "r²SCAN_lowest_sites": {"cell 1": {"charge_correction_in_that_eV": 1.01, "film's_bonds_changed": {"broken": {"Al–O": 11, "Hf–O": 5}, "made": {"Al–O": 5, "Hf–O": 6}}, "neighbours_Å": "O 1.83, O 1.88, O 1.89, O 1.97, O 2.00", "guest's_Bader_charge_e": 1.41, "cell's_moment_μB": 1.0, "guest's_Hirshfeld_moment_μB": 0.9, "lowest_empty_level": {"over_the_film's_valence_edge_eV": 0.41, "share_on_the_guest": 0.46}, "atoms_within_3.6_Å_of_the_guest_xyz": "O 1.52 -1.00 -0.19; O 1.02 1.30 -0.89; O -1.01 -1.45 -0.65; O -0.43 -0.34 1.89; O -1.31 1.47 0.37; Al 0.19 2.53 0.14; Al -2.11 0.50 1.86; O 0.95 2.06 1.75; Hf 0.56 -2.73 -0.91; Al 0.84 0.63 2.74; Hf 3.04 0.55 -0.72; O -3.32 -0.45 0.82; O -0.54 3.13 -1.55; Al -2.29 2.60 -0.74; O -2.61 1.43 -2.00; O 0.17 -3.44 1.02"}, "cell 2": {"from_its_crystal_eV": 1.42, "charge_correction_in_that_eV": 0.61, "film's_bonds_changed": {"broken": {"Al–O": 11, "Hf–O": 14}, "made": {"Al–O": 8, "Hf–O": 14}}, "neighbours_Å": "O 1.83, O 1.86, O 1.88, O 1.92, O 1.96", "guest's_Bader_charge_e": 1.44, "cell's_moment_μB": 1.0, "guest's_Hirshfeld_moment_μB": 0.87, "highest_filled_level": {"over_the_film's_valence_edge_eV": -0.12, "share_on_the_guest": 0.33}, "lowest_empty_level": {"over_the_film's_valence_edge_eV": 1.63, "share_on_the_guest": 0.49}, "atoms_within_3.6_Å_of_the_guest_xyz": "O -1.69 -0.53 0.46; O -0.30 1.20 1.39; O 1.79 0.54 -0.07; O 0.08 -1.58 -1.10; O -0.86 1.08 -1.39; Al -1.37 0.00 2.23; Al 2.31 0.13 -1.65; Hf -1.77 -2.23 -0.72; O -0.29 -1.46 2.53; Al -0.99 2.76 0.93; Al -0.27 1.59 -2.97; O 1.45 0.88 -2.93; O 2.35 0.22 2.46; Hf -2.92 1.02 -1.58; O 2.42 -1.59 -1.94; Al 3.31 0.57 1.01; O -2.67 -1.05 -2.02; O 0.23 3.55 -0.18"}}}}, "doubts": ["Some of these results are doubtful; see the notes after them."], "notes_on_the_results": {"doubts": ["At charge −1 in cell 1, the film ends 0.09 eV lower in r²SCAN once the guest is taken out again, and that gain isn't counted.", "At charge 0 in cell 2, the state in DD-PBE0 has opposite spins on different atoms, but the structure was found without spin.", "At charge +1 in cell 1, the film ends 0.92 eV lower in r²SCAN once the guest is taken out again, and that gain isn't counted.", "At charge +2 in cell 1, the film ends 1.29 eV lower in r²SCAN once the guest is taken out again, and that gain isn't counted.", "At charge +2 in cell 2, the film ends 0.47 eV lower in r²SCAN once the guest is taken out again, and that gain isn't counted.", "At charge +3 in cell 1, the film ends 1.29 eV lower in r²SCAN once the guest is taken out again, and that gain isn't counted."]}, "run_times": ["the guest's starting places, by geometry alone, 2 runs: 8 s each on 4 vCPUs (AMD EPYC).", "relaxations with a learned potential, and not DFT, 20 runs (113 atoms): 5 to 20 s each on one shared H100.", "relaxations at each charge, in r²SCAN at the searches' cutoff, in our DFT code, 2 runs (113 atoms): 220 to 252 s each on one H100.", "relaxations at each charge, in r²SCAN at the searches' cutoff, in our DFT code, 12 runs (113 atoms): 456 to 4,026 s each on 4 vCPUs (AMD EPYC, AMD EPYC 9755, Intel Xeon).", "relaxations of the film with the guest taken out, in r²SCAN at the searches' cutoff, in our DFT code, 12 runs (112 atoms): 49 to 874 s each on 4 vCPUs (AMD EPYC 9755).", "single points in r²SCAN, with the search for lower states, in our DFT code, 12 runs (112 atoms): 67 to 636 s each on 8 vCPUs (AMD EPYC 9755).", "single points in r²SCAN, then r²SCAN+rVV10, then PBEsol, with the search for lower states, in our DFT code, 12 runs (112 to 113 atoms): 82 to 636 s each on 8 vCPUs (AMD EPYC, AMD EPYC 9755, Intel Xeon 6975P-C).", "single points in HSE06, then DD-PBE0, with the search for lower states, in our DFT code, 2 runs (112 atoms): 20 to 22 s each on one H200.", "single points in HSE06, then DD-PBE0, with the search for lower states, in our DFT code, 10 runs (113 atoms): 33 to 63 s each on one H100.", "the free atom in r²SCAN, in our DFT code (1 atoms): 366 s on 8 vCPUs (AMD EPYC).", "the free atom in r²SCAN+rVV10, in our DFT code (1 atoms): 402 s on 8 vCPUs (AMD EPYC).", "the free atom in PBEsol, in our DFT code (1 atoms): 344 s on 8 vCPUs (AMD EPYC).", "the free atom in HSE06, in our DFT code (1 atoms): 171 s on 8 vCPUs (AMD EPYC).", "the free atom in DD-PBE0, in our DFT code (1 atoms): 151 s on 8 vCPUs (AMD EPYC).", "the guest's own crystal, relaxed in r²SCAN, in our DFT code (1 atoms): 9 s on 8 vCPUs (AMD EPYC).", "the guest's own crystal, relaxed in r²SCAN+rVV10, in our DFT code (1 atoms): 8 s on 8 vCPUs (AMD EPYC).", "the guest's own crystal, relaxed in PBEsol, in our DFT code (1 atoms): 8 s on 8 vCPUs (AMD EPYC)."]}